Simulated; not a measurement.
{"formula": "Ni6O7", "space_group": "P-1", "property": "band gap", "method": {"name": "HSE06, without phonons or spin–orbit coupling", "program": "dft", "known_error": "In our tests on 44 magnetic insulators of 3d metals, HSE06 missed the measured gap, mostly an edge of absorption, by 0.7 eV on average, and was usually too wide."}, "notes": ["Whether the gap is direct is judged in the zone of the magnetic cell, which is twice as large as the crystal's primitive cell and folds its bands.", "HSE06 can hold up moments and open a false gap in a compound that is really a metal, as many with one d electron or a mixed valence are.", "The remaining notes are on the crystal's structure and ground state.", "r²SCAN+U can choose the wrong magnetic order, or give one to a crystal that really has none."], "caution": "The crystal's structure or ground state is in some doubt; see the notes after the results.", "structure": {"cell": {"a": 5.039, "b": 5.809, "c": 8.915, "alpha": 89.83, "beta": 83.59, "gamma": 73.02}, "sites": [["Ni", "1a", 0, 0, 0], ["Ni", "1c", 0, 0.5, 0], ["Ni", "2i", 0.1459, 0.2124, 0.7163], ["Ni", "2i", 0.2741, 0.9315, 0.4316], ["Ni", "2i", 0.2881, 0.4283, 0.4279], ["Ni", "2i", 0.4237, 0.1469, 0.1472], ["Ni", "2i", 0.4385, 0.6368, 0.1434], ["O", "2i", 0.0062, 0.2302, 0.5112], ["O", "2i", 0.1693, 0.4804, 0.2106], ["O", "2i", 0.1674, 0.9333, 0.1993], ["O", "2i", 0.2924, 0.1839, 0.9273], ["O", "2i", 0.3, 0.6673, 0.9326], ["O", "2i", 0.4573, 0.3624, 0.6301], ["O", "2i", 0.4665, 0.9065, 0.638]], "relaxed_in": "r²SCAN+U (U = 2.4 eV on Ni)", "starting_structure": "a calculated one from the Materials Project"}, "values": {"band_gap_eV": 1.69, "gap_type": "indirect", "least_direct_gap_eV": 1.94, "sizes_of_the_largest_moments_within_atomic_spheres_μB": {"Ni": 1.68, "O": 0.15}}, "ground_state": {"method": "r²SCAN+U", "program": "dft", "energy_above_hull_meV_per_atom": 56, "band_gap_eV": 0.38, "magnetic_order": "antiferromagnetic"}, "notes_on_the_results": {"notes": ["The remaining notes are on the crystal's structure and ground state.", "Against the structure on which the magnetic orders were first compared, the lowest one's relaxation strains the crystal by up to 2.0% and shifts atoms by up to 0.10 Å."]}, "run_times": {"this_property": ["HSE06 single point with band energies (52 atoms, 16 k-points, bands at 5 k-points, spin-polarised): 1.7 min on 32 vCPUs (AMD EPYC)."]}}